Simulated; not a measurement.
{"material": "amorphous SiO₂/largely crystalline HfO₂ with an oxide layer of 75% Sn and 25% Tm", "family": "dipole layers between amorphous silica and largely crystalline hafnia", "design": {"dopant": "Sn", "codopant": "Tm", "share": 25}, "added_cations_1e14_per_cm2": {"Sn": 5.44, "Tm": 1.81}, "method": "Learned potentials made this structure. NEP89 quenched the two films, and PET-MAD relaxed them, and then, with every mass set to 25 u, melted the middle of the stack at 5000 K, held it at 3200 K for 4.5 ps, cooled it to 1400 K in 9 ps and then to 100 K, and relaxed it. r²SCAN in our DFT code at 500 eV (PAW, Γ point, dipole correction) then relaxed it for up to 12 steps, towards 0.12 eV/Å. Atoms tagged 0 stayed where the potentials put them, and those tagged 2 moved as one body. The undoped stacks' and crystalline oxides' values were calculated beforehand in our DFT code, with the same PAW files. A threshold shift is the vacuum step of a blank, which is the same stack with a layer of HfO₂, less this stack's. The learned potential is poor for open 4f shells, so it melted Lu in place of Tm, and only the DFT relaxation tells the two apart. There Tm is trivalent, with its 4f electrons held in the core, so their levels are left out of the gap.", "check_against_measurements": "This method missed its check: for six elements, differences between mean shifts were 0.32 V off, where 0.25 was allowed and predicting no change gives 0.44. That supports a large change's direction, and not its size. The other quantities are unchecked. No measured shift was compared for Sn. No measured shift was compared for Tm.", "limits": "There is no silicon channel, gate metal or fixed charge, and the layer was put at the interface by hand. The potentials have no explicit long-range electrostatics. PET-MAD's energies favour large dipoles more than r²SCAN's do, so it probably exaggerates differences between layers. The slab's free faces can set its gap. The melt's height is fixed by an assumed volume for each oxide, which the added thickness mostly repeats.", "note": "This is one small glass. Its step scatters from glass to glass by 0.6 to 1.2 V, depending on the layer, so only the mean of many is a prediction. A state's shares are as our DFT code divides it among the atoms, and another division would give other shares.", "caution": "Some of these results are doubtful; see the notes after them.", "zero_of_the_shifts": "The blank only adds HfO₂ to HfO₂, which should shift nothing, yet its vacuum step lies 0.26 ± 0.05 V from that of the stack with no layer, for an unknown cause. So the zero of these shifts is unsure by about that much, and those from the blank were mostly more negative than the measured ones. This layer's mean shift is negative from the blank and positive from the stack with no layer, so the calculation doesn't show which way it moves a threshold.", "threshold_shift_of_all_cells_V": {"mean": -0.07, "standard_error": 0.075, "cells": 117, "mean_from_the_stack_with_no_layer": 0.19}, "r2SCAN": {"vacuum_step_hafnia_less_silica_eV": -0.496, "slab_gap_eV": 1.999, "highest_filled_state_shares": {"O": 0.95, "Si": 0.02, "Hf": 0.01, "Tm": 0.02, "Sn": 0.0}, "lowest_empty_state_shares": {"O": 0.57, "Si": 0.04, "Hf": 0.01, "Tm": 0.01, "Sn": 0.37}, "threshold_shift_V": -0.919, "largest_force_left_eV_per_angstrom": 1.328, "dopants": {"Sn": {"effective_coordination_number": 5.0, "oxygen_bond_angstrom": 2.03, "share_of_its_oxygens_on_Si": 0.35, "share_of_its_oxygens_on_Hf": 0.54}, "Tm": {"effective_coordination_number": 5.4, "oxygen_bond_angstrom": 2.229, "share_of_its_oxygens_on_Si": 0.77, "share_of_its_oxygens_on_Hf": 0.31}}, "Si_O_Si_bridges": 40, "oxygens_on_one_Si": 17, "O_O_bonds": 0}, "structure_from_the_learned_potentials": {"cell_angstrom": [10.5, 10.5, 29.0], "elements": "O O O O O Si Si O Si Si Si O Si Si O O O Si O Si Si O O Si Si Si O O O O O Si O O O O O O O O Si O O O Si O O O O O O O O Si O O O Si Si O Si Si Si O Si O Si O O O O O Hf O O O Hf O Hf O O O O O O O Hf O O O Hf Hf O O O O Hf O O O O O O Hf Hf O Hf O Hf O O Hf O O Hf Hf O O Hf O Hf O Hf O Hf O Hf O O Hf O Hf O O Hf O O O O O O O Hf Hf Tm O Sn O O O O O Sn O Sn O O O O O Sn O O Tm Sn O Sn", "tags": "10101100000011110010110100110001001100111010000101011100101101001011011021122222121211221221222121211111111222211122211221121112221212122121121111111111111111111111111", "positions_angstrom": [[7.75, 4.948, 12.287], [6.463, 9.793, 5.231], [3.437, 6.311, 13.676], [7.145, 3.904, 5.611], [5.67, 2.127, 13.945], [10.281, 0.678, 9.061], [5.062, 9.721, 6.069], [4.737, 3.018, 6.155], [2.286, 0.317, 6.148], [1.471, 7.931, 7.417], [6.609, 5.971, 8.504], [3.157, 4.156, 7.885], [3.879, 9.85, 11.967], [7.525, 4.518, 10.729], [1.118, 8.13, 9.028], [3.275, 0.333, 10.836], [5.326, 6.929, 8.129], [5.747, 4.28, 6.346], [0.119, 5.927, 13.058], [3.699, 2.698, 7.344], [10.446, 8.438, 10.161], [5.434, 1.601, 11.141], [3.79, 0.089, 5.512], [6.205, 1.255, 12.579], [8.681, 3.822, 6.179], [6.807, 9.943, 8.498], [9.672, 9.835, 9.719], [6.955, 10.316, 12.232], [4.597, 8.189, 5.959], [6.177, 4.528, 7.897], [0.676, 4.201, 8.523], [5.834, 2.011, 9.632], [8.748, 3.639, 7.799], [8.982, 10.395, 5.291], [2.297, 5.471, 10.35], [6.838, 5.847, 10.069], [1.889, 9.407, 6.86], [8.011, 6.479, 7.783], [9.797, 2.094, 9.711], [6.967, 0.997, 9.003], [2.163, 4.265, 9.307], [4.516, 2.015, 8.563], [7.204, 7.757, 12.081], [9.978, 0.842, 7.508], [9.97, 1.032, 5.892], [5.452, 10.163, 7.608], [8.366, 7.775, 5.468], [2.293, 2.85, 10.202], [2.732, 6.909, 7.165], [1.362, 0.606, 9.27], [0.962, 0.732, 5.284], [9.431, 7.207, 10.376], [1.044, 1.034, 11.896], [8.305, 2.675, 16.948], [9.45, 2.54, 5.532], [2.49, 1.681, 7.022], [2.759, 8.879, 12.57], [7.912, 9.303, 5.81], [6.538, 8.996, 11.388], [6.892, 9.026, 9.794], [9.066, 6.73, 6.523], [4.682, 6.074, 14.641], [4.341, 6.862, 6.82], [4.889, 5.607, 5.915], [2.017, 1.289, 10.588], [9.337, 5.275, 5.841], [9.76, 3.599, 9.049], [7.651, 2.18, 12.672], [0.046, 7.358, 6.853], [4.586, 0.286, 13.098], [9.086, 4.431, 10.25], [7.828, 9.237, 7.443], [9.624, 9.352, 22.229], [0.473, 8.538, 11.718], [6.718, 2.91, 16.693], [0.236, 0.602, 21.95], [6.955, 7.602, 23.32], [5.804, 2.352, 23.76], [4.364, 2.35, 22.24], [2.996, 9.344, 23.702], [9.29, 2.376, 20.175], [0.551, 5.853, 23.766], [6.34, 4.644, 18.808], [5.804, 5.856, 23.76], [9.459, 7.273, 17.065], [1.369, 3.897, 17.916], [6.956, 4.103, 23.326], [2.994, 5.847, 23.714], [3.856, 4.145, 18.164], [0.237, 4.1, 21.953], [9.621, 2.352, 22.232], [5.35, 9.196, 18.453], [2.958, 0.601, 21.755], [5.484, 4.1, 21.944], [2.995, 2.343, 23.718], [1.636, 1.995, 19.685], [9.622, 5.852, 22.228], [1.146, 7.279, 18.233], [0.552, 2.35, 23.769], [2.553, 3.363, 14.478], [0.116, 10.052, 16.746], [6.859, 2.204, 19.372], [4.932, 8.84, 11.323], [8.043, 4.009, 19.658], [5.0, 5.98, 18.136], [4.471, 0.522, 18.181], [2.496, 3.781, 19.67], [5.485, 7.598, 21.934], [4.367, 5.848, 22.239], [2.961, 7.588, 21.754], [8.243, 2.356, 23.698], [2.619, 7.479, 19.658], [0.904, 5.406, 16.109], [8.35, 5.545, 15.251], [1.704, 7.598, 23.339], [1.702, 4.097, 23.345], [8.212, 4.102, 21.741], [4.158, 2.383, 20.058], [10.442, 8.862, 18.229], [8.211, 0.606, 21.74], [6.952, 0.603, 23.323], [9.378, 5.54, 19.848], [2.917, 0.542, 19.656], [8.243, 9.353, 23.69], [2.64, 4.175, 16.253], [6.893, 9.801, 19.339], [5.235, 2.571, 18.126], [2.959, 4.09, 21.761], [0.553, 9.35, 23.767], [4.368, 9.349, 22.232], [1.582, 5.598, 19.834], [1.704, 0.598, 23.341], [2.221, 0.472, 14.605], [0.24, 7.603, 21.945], [0.139, 5.498, 18.183], [5.804, 9.352, 23.753], [8.244, 5.856, 23.692], [1.716, 9.436, 19.32], [8.214, 7.6, 21.738], [3.861, 7.726, 18.116], [4.194, 6.055, 20.044], [5.482, 0.602, 21.938], [7.515, 7.453, 15.794], [8.863, 6.75, 12.258], [7.244, 3.807, 14.242], [5.491, 4.764, 14.254], [3.73, 1.731, 14.508], [8.985, 3.895, 17.786], [4.189, 9.26, 20.146], [9.901, 0.278, 13.855], [8.834, 7.754, 14.117], [5.74, 7.276, 14.949], [1.145, 9.746, 13.449], [6.683, 3.337, 10.06], [10.304, 6.614, 14.998], [3.957, 2.424, 16.42], [4.071, 5.673, 16.204], [1.102, 8.056, 14.5], [7.642, 9.476, 16.001], [9.534, 9.639, 19.866], [8.231, 0.709, 19.63], [8.626, 1.197, 17.62], [6.369, 7.434, 17.651], [2.011, 6.687, 12.26], [9.098, 0.232, 15.703], [8.866, 2.318, 15.435], [9.892, 2.205, 12.836]]}, "structure_after_r2SCAN": {"cell_angstrom": [10.5, 10.5, 29.0], "elements": "O O O O O Si Si O Si Si Si O Si Si O O O Si O Si Si O O Si Si Si O O O O O Si O O O O O O O O Si O O O Si O O O O O O O O Si O O O Si Si O Si Si Si O Si O Si O O O O O Hf O O O Hf O Hf O O O O O O O Hf O O O Hf Hf O O O O Hf O O O O O O Hf Hf O Hf O Hf O O Hf O O Hf Hf O O Hf O Hf O Hf O Hf O Hf O O Hf O Hf O O Hf O O O O O O O Hf Hf Tm O Sn O O O O O Sn O Sn O O O O O Sn O O Tm Sn O Sn", "tags": "10101100000011110010110100110001001100111010000101011100101101001011011021122222121211221221222121211111111222211122211221121112221212122121121111111111111111111111111", "positions_angstrom": [[7.686, 4.792, 12.245], [6.463, 9.793, 5.231], [3.794, 5.954, 13.276], [7.145, 3.904, 5.611], [5.972, 1.908, 13.727], [10.372, 0.774, 9.03], [5.062, 9.721, 6.069], [4.737, 3.018, 6.155], [2.286, 0.317, 6.148], [1.471, 7.931, 7.417], [6.609, 5.971, 8.504], [3.157, 4.156, 7.885], [3.874, 9.742, 11.997], [7.466, 4.471, 10.69], [1.052, 8.265, 8.994], [3.045, 0.41, 11.252], [5.326, 6.929, 8.129], [5.747, 4.28, 6.346], [0.134, 5.744, 12.782], [3.699, 2.698, 7.344], [10.563, 8.484, 10.269], [5.449, 1.359, 11.015], [3.79, 0.089, 5.512], [6.282, 1.01, 12.385], [8.681, 3.822, 6.179], [6.807, 9.943, 8.498], [9.754, 10.08, 10.052], [7.182, 10.149, 12.028], [4.597, 8.189, 5.959], [6.177, 4.528, 7.897], [0.676, 4.201, 8.523], [5.832, 1.962, 9.57], [8.748, 3.639, 7.799], [8.982, 10.395, 5.291], [2.322, 5.551, 10.217], [6.802, 5.819, 10.07], [1.889, 9.407, 6.86], [8.011, 6.479, 7.783], [9.751, 2.127, 9.683], [7.025, 0.988, 8.974], [2.185, 4.294, 9.267], [4.516, 2.015, 8.563], [7.106, 7.589, 12.022], [9.978, 0.842, 7.508], [9.97, 1.032, 5.892], [5.452, 10.163, 7.608], [8.366, 7.775, 5.468], [2.391, 2.922, 10.199], [2.732, 6.909, 7.165], [1.435, 0.698, 9.295], [0.962, 0.732, 5.284], [9.423, 7.397, 10.47], [0.735, 1.487, 11.759], [8.633, 2.238, 16.591], [9.45, 2.54, 5.532], [2.49, 1.681, 7.022], [2.992, 8.661, 12.748], [7.912, 9.303, 5.81], [6.522, 8.807, 11.258], [6.948, 8.924, 9.706], [9.066, 6.73, 6.523], [4.881, 5.748, 14.42], [4.341, 6.862, 6.82], [4.889, 5.607, 5.915], [1.953, 1.44, 10.673], [9.337, 5.275, 5.841], [9.747, 3.662, 9.041], [7.879, 1.974, 12.254], [0.046, 7.358, 6.853], [4.854, 0.038, 13.043], [9.035, 4.496, 10.206], [7.828, 9.237, 7.443], [9.938, 8.915, 21.837], [0.819, 8.613, 11.673], [7.042, 2.457, 16.322], [0.551, 0.165, 21.558], [7.27, 7.164, 22.928], [6.118, 1.915, 23.368], [4.679, 1.913, 21.848], [3.31, 8.906, 23.31], [9.581, 1.941, 19.766], [0.866, 5.415, 23.373], [6.592, 4.164, 18.417], [6.119, 5.418, 23.368], [9.694, 7.005, 16.69], [1.6, 3.48, 17.62], [7.271, 3.665, 22.933], [3.309, 5.409, 23.321], [4.106, 3.778, 17.799], [0.552, 3.663, 21.561], [9.936, 1.915, 21.84], [5.675, 8.804, 18.085], [3.273, 0.163, 21.362], [5.799, 3.663, 21.552], [3.31, 1.905, 23.326], [1.961, 1.578, 19.324], [9.937, 5.415, 21.836], [1.372, 6.922, 17.906], [0.867, 1.912, 23.377], [2.864, 3.149, 14.142], [0.35, 9.527, 15.87], [7.185, 1.75, 18.95], [4.917, 8.922, 11.104], [8.321, 3.56, 19.298], [5.249, 5.563, 17.812], [4.842, 0.133, 17.795], [2.783, 3.372, 19.329], [5.8, 7.161, 21.542], [4.682, 5.411, 21.847], [3.276, 7.151, 21.362], [8.558, 1.918, 23.305], [2.912, 7.126, 19.277], [1.06, 4.98, 15.815], [8.517, 5.284, 14.968], [2.019, 7.16, 22.947], [2.017, 3.66, 22.953], [8.526, 3.665, 21.348], [4.478, 1.989, 19.653], [10.839, 8.578, 17.681], [8.526, 0.169, 21.348], [7.267, 0.165, 22.931], [9.641, 5.101, 19.498], [3.273, 0.159, 19.266], [8.558, 8.915, 23.298], [2.832, 3.857, 15.984], [7.184, 9.365, 19.046], [5.543, 2.205, 17.784], [3.274, 3.652, 21.369], [0.868, 8.912, 23.375], [4.683, 8.911, 21.839], [1.89, 5.221, 19.463], [2.019, 0.161, 22.949], [2.343, 0.377, 14.338], [0.554, 7.165, 21.553], [0.426, 5.114, 17.925], [6.119, 8.915, 23.361], [8.558, 5.419, 23.3], [2.076, 9.13, 18.707], [8.529, 7.163, 21.346], [4.171, 7.337, 17.756], [4.482, 5.652, 19.664], [5.797, 0.165, 21.546], [7.664, 7.147, 15.606], [8.827, 6.574, 12.218], [7.505, 3.511, 14.097], [5.725, 4.402, 14.286], [3.964, 1.52, 14.269], [9.269, 3.476, 17.409], [4.461, 8.859, 19.751], [9.854, -0.322, 13.413], [9.024, 7.584, 13.954], [5.918, 6.968, 14.722], [1.293, 9.308, 13.769], [6.607, 3.288, 10.073], [10.409, 6.212, 14.803], [4.164, 2.07, 16.151], [4.123, 5.435, 15.916], [1.411, 7.462, 14.334], [7.601, 9.193, 15.791], [9.881, 9.228, 19.307], [8.54, 0.259, 19.261], [9.011, 0.749, 17.232], [6.69, 6.989, 17.403], [2.156, 6.553, 12.21], [9.114, -0.179, 15.323], [9.116, 1.888, 15.038], [9.436, 0.831, 11.912]]}, "notes_on_the_results": {"known_limit": "Where our DFT code holds a lanthanide's 4f shell in the core, it uses pslibrary's PAW files with an added f projector. That projector was set by agreement with VASP, so a repeat in VASP isn't wholly independent. "}, "run_times": ["melt and quench of 2 cells with the learned potential PET-MAD, 64 runs (167 atoms): 2,134 to 5,450 s each on 4 vCPUs (AMD EPYC, Intel Xeon).", "r²SCAN relaxation in our DFT code, 127 runs (167 atoms): 148 to 1,973 s each on 16 vCPUs (AMD EPYC, Intel Xeon).", "HSE06 single point in our DFT code, 4 runs (167 atoms): 492 to 807 s each on 16 vCPUs (AMD EPYC)."]}